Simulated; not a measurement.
{"formula": "Ti3Ru4Sn", "space_group": "Pmmm", "property": "optical response and colour of a metal", "method": {"name": "r²SCAN", "program": "dft", "known_error": "In our tests on 21 metals, its reflectance near 633 nm missed the measured one by 4 percentage points in the median, but by 19 to 28 in copper, TiN and AuAl₂, and in an earlier test by 38 in VN."}, "notes": ["The spectrum is that of independent particles, without local fields or spin–orbit coupling. The free electrons' damping isn't calculated, but taken as 0.1 eV. The transitions between bands are smeared by 0.1 eV, and their lifetimes, which would smooth peaks and dips, are left out.", "A reflectance is a flat surface's at normal incidence, and the colour is that of its mirror reflection in daylight. They and ε are means over polarisations. The film is free-standing and has that mean ε, and the sunlight is AM1.5G. The sphere is far smaller than the wavelength, and a value for a range is a mean over photon energy.", "The lowest plasmon is taken as the first energy at which ε₁ rises through zero with an ε₂ under 2, or under 5 if that zero is sharp. The strongest peak of energy loss can lie far higher. Over 8 eV ε₁ often grazes zero, so the plasmon can be many eV wide, and another zero could have counted. Its energy hasn't been tested against measurement."], "values": {"unscreened_plasma_energy_of_free_electrons_eV": 2.2, "least_unscreened_plasma_energy_over_polarisations_eV": 1.65, "polarisation_of_plasmon_and_onset": "along a", "lowest_plasmon_eV": 15.03, "interband_onset_eV": null, "reflectance_percent": {"450 nm": 57, "550 nm": 58, "633 nm": 57, "650 nm": 57}, "permittivity_at_633_nm": {"ε1": 23, "ε2": 33}, "interband_ε2": {"0.5 eV": 8.0, "0.75 eV": 13, "1 eV": 20, "1.25 eV": 22, "1.5 eV": 30, "2 eV": 33, "3 eV": 29, "5 eV": 12}, "colour_CIELAB": {"L*": 81, "a*": -1, "b*": 0, "C*": 1}, "sunlight_absorbed_by_an_opaque_piece_percent": 44, "daylight_through_a_10_nm_film_percent": 11, "width_of_hyperbolic_range_eV": 0.0, "absorption_of_a_small_sphere_in_water_um2_per_um3": {"400 to 700 nm": 6.7, "700 to 1350 nm": 2.0}, "mean_interband_ε2_from_800_to_2500_nm": 19}, "structure": {"cell": {"a": 3.116, "b": 4.369, "c": 8.757}, "sites": [["Ti", "1a", 0, 0, 0], ["Ti", "2r", 0, 0.5, 0.2482], ["Ru", "1f", 0.5, 0.5, 0], ["Ru", "1h", 0.5, 0.5, 0.5], ["Ru", "2s", 0.5, 0, 0.2407], ["Sn", "1c", 0, 0, 0.5]], "relaxed_in": "r²SCAN", "starting_structure": "a calculated one from the Alexandria database"}, "ground_state": {"method": "r²SCAN", "program": "dft", "energy_above_hull_meV_per_atom": 46, "magnetic_order": "none"}, "notes_on_the_results": {"notes": ["The free electrons' plasma energy is 2.20 eV (2.9 along a, 1.9 along b and 1.7 along c). The plasmon is given for light polarised along a, where the crystal conducts best. That polarisation's ε₁ first rises through zero at 0.40 eV, but with an ε₂ of 21 that is too damped to count as a plasmon. The lowest zero that is sharp, or has little loss, is the plasmon at 15.03 eV.", "Up to 8 eV, the mean ε₂ of the transitions between bands has a local peak of 36 at 2.2 eV. For light polarised along a, the ε₂ of the transitions between bands is already over 1 at 0.3 eV, the lowest energy that is looked at, so no onset is given. A clear window, in which it stays under 1 just above the plasmon, is looked for only where the plasmon lies under 5 eV.", "The absorption of a small sphere of it in water has no strong, clear peak between 0.5 and 5 eV, but rises to 40 μm² per μm³ by 5 eV. The sphere's plasmon needs ε₁ near −3.5 and a small ε₂.", "From 3.19 eV to 3.72 eV, ε₁ is negative for one polarisation and positive for another, and that is the widest of several such stretches. But to count as hyperbolic it has to be larger in size than ε₂ in both, and no such range is 0.05 eV wide. Within that stretch it comes nearest at 3.57 eV, where ε is 2.0 + 26i along a, −2.0 + 25i along b and −0.06 + 25i along c."]}, "run_times": {"this_property": ["r²SCAN single point with independent-particle optics (8 atoms, 512 k-points, 131 bands, k·p interpolation between the k-points): 2.3 min on 4 vCPUs (AMD EPYC)."]}}